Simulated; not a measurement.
{"formula": "InCrMo2O8", "space_group": "P-3m1", "property": "effective masses", "method": {"name": "r²SCAN+U without spin–orbit coupling or phonons, as the bare bands' conductivity masses, averaged over each edge's carriers at 300 K", "program": "The DFT code and BoltzTraP2 26.3.1"}, "notes": ["A carrier's mass is the harmonic mean over directions.", "The distance to the next band is the least at one k-point, among the states within 0.1 eV of the edge.", "The masses are averaged over magnetic domains.", "Spin–orbit coupling on its heavy atoms can change the masses markedly.", "The moments are held in their order, which a real crystal may have lost at 300 K. Another order, even of nearly the same energy, can halve or double a heavy mass.", "These masses can depend strongly on the U, and with the same U two codes differed by a quarter in one of our tests. Real carriers in such a crystal may hop as small polarons, which are left out.", "The remaining notes are on the crystal's structure and ground state.", "In our tests on oxides, the gap in r²SCAN with a U missed measured ones by 0.5 eV on average, and was about as often too wide as too narrow.", "r²SCAN+U can choose the wrong magnetic order, or give one to a crystal that really has none."], "caution": "Some of these results are doubtful; see the notes after them.", "values": {"electron_mass_mₑ": 2.1, "electron_masses_by_direction_mₑ": {"in the ab plane": 1.4, "along c": 22}, "electron_density_of_states_mass_mₑ": 2.8, "effective_density_of_conduction_states_at_300_K_per_cm3": 1.2e+20, "distance_to_the_next_conduction_band_of_its_spin_eV": 0.0, "hole_mass_mₑ": 5.6, "hole_masses_by_direction_mₑ": {"in the ab plane": 11, "along c": 2.8}, "hole_density_of_states_mass_mₑ": 5.3, "effective_density_of_valence_states_at_300_K_per_cm3": 3e+20, "distance_to_the_next_valence_band_of_its_spin_eV": 0.05}, "structure": {"cell": {"a": 5.669, "c": 7.193}, "sites": [["In", "1a", 0, 0, 0], ["Cr", "1b", 0, 0, 0.5], ["Mo", "2d", "1/3", "2/3", 0.2629], ["O", "2d", "1/3", "2/3", 0.0234], ["O", "6i", 0.1608, 0.8392, 0.3389]], "relaxed_in": "r²SCAN+U (U = 1 eV on Cr and 2.7 eV on Mo)", "starting_structure": "a calculated one from the Open Quantum Materials Database"}, "ground_state": {"method": "r²SCAN+U", "program": "dft", "energy_above_hull_meV_per_atom": 168, "magnetic_order": "antiferromagnetic"}, "notes_on_the_results": {"notes": ["The magnetic cell is twice as large as the crystal's primitive cell. That folds the bands, so the next band can be the same one, brought from another wavevector."], "on_the_method": {"known_error": "We have no test on magnets or on bands as narrow as its holes', whose masses depend strongly on the functional and the U, and whose real carriers often hop as small polarons."}}, "run_times": {"this_property": ["r²SCAN+U single point with band energies, 5 runs (24 atoms, 144 k-points, spin-polarised): from 26 s (bands at 40 k-points) to 1.9 min (bands at 320 k-points) on 16 vCPUs (AMD EPYC), summing to 6.8 min.", "BoltzTraP2, band interpolation and Boltzmann transport (24 atoms, 14 bands, 536 irreducible k-points): 6 s on 4 vCPUs (AMD EPYC).", "Together these used 1.8 vCPU-hours."]}}